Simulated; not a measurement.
{"formula": "FeWO3F2", "space_group": "Cmcm", "property": "relaxed structure and formation energy", "method": {"name": "r²SCAN+U (U = 2.5 eV on Fe and 3 eV on W)", "program": "dft", "known_error": "On oxides and halides with a U in our tests, it missed measured formation enthalpies by 0.03 eV per atom and volumes by 1% on average. Its competing phases and elements may have used one too. Put on one zero, their energies agreed within 0.13 meV per atom in nine of ten, but about one magnetic run in fifty ended in another state."}, "notes": ["The values with spin–orbit coupling rest on a further run, with no atom moved and the spins started along c. All the others leave it out.", "The hull is built from a list of measured and predicted phases of these elements, in the same method. Most of those were relaxed by a learned potential and then loosely by DFT, which in a few left the potential's cell as it was.", "The energies of the metals with a U, and of O₂, F₂ and Cl₂, each have a shift that is fitted to measured formation enthalpies.", "In our tests on fluorides of Cr and Co, the method favoured the metal's higher valence by about 0.2 eV per metal atom, which bears on the energy above the hull.", "A label such as O1 counts that element's sites, in the structure's order.", "The formation energy is relative to Fe's fitted energy, W's fitted energy, O₂'s fitted energy and F₂'s fitted energy.", "Our list of phases has no other structure of this formula, so none was compared.", "Its gap is called direct or indirect in the zone of the magnetic cell, which is twice as large as the crystal's primitive cell and folds its bands.", "The formation energy isn't corrected for spin–orbit coupling.", "In our tests on oxides, the gap in r²SCAN with a U missed measured ones by 0.5 eV on average, and was about as often too wide as too narrow.", "r²SCAN+U can choose the wrong magnetic order, or give one to a crystal that really has none."], "caution": "Some of these results are doubtful; see the notes after them.", "structure": {"cell": {"a": 3.66, "b": 10.202, "c": 9.723}, "sites": [["Fe", "4a", 0, 0, 0], ["W", "4c", 0, 0.2713, 0.25], ["O", "4c", 0, 0.8149, 0.25], ["O", "8f", 0, 0.1616, 0.111], ["F", "8f", 0, 0.431, 0.1103]], "relaxed_in": "r²SCAN+U (U = 2.5 eV on Fe and 3 eV on W)", "before_relaxation": {"source": "a calculated one from the Open Quantum Materials Database", "space_group": "P2_1/m", "cell": {"a": 3.654, "b": 9.526, "c": 5.3, "beta": 108.69}, "sites": [["Fe", "2a", 0, 0, 0], ["W", "2e", 0.2734, 0.25, 0.5546], ["O", "2e", 0.8169, 0.25, 0.6475], ["O", "4f", 0.1642, 0.1057, 0.3336], ["F", "4f", 0.4344, 0.1116, 0.8829]]}}, "values": {"formation_energy_eV_per_atom": -2.338, "energy_above_hull_meV_per_atom": 6, "band_gap_eV": 2.04, "gap_is_direct": true, "least_direct_gap_eV": 2.04, "density_g_per_cm3": 5.96, "volume_Å3_per_atom": 12.97, "magnetic_order": "antiferromagnetic", "kind_of_order_is_decided_in_this_method": true, "net_moment_μB_per_formula_unit": 0.0, "band_gap_with_spin_orbit_eV": 2.02, "dimensions_of_bonding": 3, "is_polar": false, "nearest_neighbours_Å": {"W–O": 1.75, "Fe–O": 1.97, "W–F": 2.12}, "neighbours": {"Fe": "2 O at 1.97 Å (180° apart) and 4 F at 2.23 Å [FeO₂F₄ octahedron, uneven bonds, angles 70 to 110°]", "W": "4 O (2 at 1.75 and 2 at 1.88 Å) and 2 F at 2.12 Å [WO₄F₂ octahedron, uneven bonds, angles 80 to 101°]", "O1": "2 W at 1.88 Å (153° apart)", "O2": "1 W at 1.75 Å and 1 Fe at 1.97 Å (W–O–Fe 163°)", "F": "1 W at 2.12 Å and 2 Fe at 2.23 Å"}, "shortest_distances_of_other_pairs_Å": {"Fe–Fe": 3.66, "W–W": 3.66, "Fe–W": 3.68}, "lowest_mixture_of_other_formulas": [{"formula": "WO3", "space_group": "Pbcn", "share_of_atoms": 0.571, "formation_energy_eV_per_atom": -2.2, "structure_is_from": "the Materials Project"}, {"formula": "FeF2", "space_group": "P4_2/mnm", "share_of_atoms": 0.429, "formation_energy_eV_per_atom": -2.537, "structure_is_from": "the Materials Project"}], "energy_above_that_mixture_meV_per_atom": 6}, "notes_on_the_results": {"notes": ["DFT reaches this structure both by itself and after a learned potential has taken the relaxation's first steps. No distortion of lower symmetry was looked for, except any that an order of spins or orbitals brings, so the crystal may be unstable against one.", "The crystal's relaxation began in space group P2_1/m with 14 atoms in the primitive cell, and ended within 0.03 Å of the higher symmetry of space group Cmcm.", "Through its 2 O and 4 F, Fe shares edges with 2 Fe, and corners with 6 W. Through its 4 O and 2 F, W shares corners with 6 Fe and 2 W (W–O–W 153°).", "Occupations of the d shells' natural orbitals, out of 1 for each spin, with U = 2.5 eV on Fe and 3 eV on W: Fe, majority 1.00 × 2, 0.99 × 2, 0.98 and minority 0.99, 0.11, 0.04, 0.03 × 2; W, 0.38, 0.37, 0.35 × 2, 0.32 in both spins.", "The electrons with a U may settle in several states, and this is the lowest that a search found in this cell."]}, "run_times": {"relaxation_and_ground_state": ["The learned potential PET-OMat, first guess at the structure, which DFT may not use (14 atoms): 13 s on 4 vCPUs (AMD EPYC).", "r²SCAN+U single point, 16 runs: from 9 s (14 atoms, 81 k-points, light settings) to 84 s (28 atoms, 40 k-points, spin-polarised, light settings) on 4 vCPUs (AMD EPYC), summing to 7.6 min.", "r²SCAN+U single point, 6 runs (spin-polarised): from 16 s (28 atoms, 48 k-points, light settings) to 51 s (28 atoms, 120 k-points) on 16 vCPUs (AMD EPYC), summing to 2.6 min.", "r²SCAN+U search for the lowest filling of the orbitals, 3 runs (spin-polarised, light settings): from 37 s (28 atoms, 8 k-points) to 5.1 min (14 atoms, 16 k-points) on 4 vCPUs (AMD EPYC), summing to 7.3 min.", "r²SCAN+U relaxation, 3 runs (spin-polarised): from 16 s (14 atoms, 40 k-points, 6 steps) to 43 s (28 atoms, 36 k-points, 6 steps) on 16 vCPUs (AMD EPYC), summing to 85 s.", "r²SCAN+U single point with band energies, 4 runs (28 atoms, spin-polarised): from 14 s (20 k-points, bands at 12 k-points) to 56 s (120 k-points, bands at 76 k-points) on 16 vCPUs (AMD EPYC), summing to 2.4 min.", "r²SCAN+U+SOC single point with band energies (28 atoms, 20 k-points, bands at 12 k-points): 2.6 min on 16 vCPUs (AMD EPYC).", "Together these used 3.4 vCPU-hours."]}}